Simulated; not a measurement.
{"formula": "VAu", "space_group": "C2/m", "property": "altermagnetism and spin splitting", "method": {"name": "r²SCAN", "program": "dft", "known_error": "Its classing of a given order agreed with a second analysis for all 137 antiferromagnets in our tests, so it is as sure as the calculated order and structure."}, "notes": ["These values belong to the calculated collinear order, which may well not be the real one, and another order would have others.", "The values leave out spin–orbit coupling.", "The remaining notes are on the crystal's structure and ground state.", "r²SCAN can give a metal moments that are too large, or that the real one lacks, and can choose the wrong order."], "structure": {"cell": {"a": 3.969, "b": 3.977, "c": 8.051, "beta": 92.6}, "sites": [["V", "4i", 0.2057, 0, 0.1154], ["Au", "4i", 0.2649, 0, 0.6421]], "relaxed_in": "r²SCAN", "starting_structure": "a calculated one from the Alexandria database"}, "values": {"is_altermagnet": false, "largest_spin_moment_within_a_sphere_μB": 1.34}, "ground_state": {"method": "r²SCAN", "program": "dft", "energy_above_hull_meV_per_atom": 107, "magnetic_order": "antiferromagnetic"}, "notes_on_the_results": {"notes": ["In the calculated order, spins are parallel out to 2.42 Å, and opposed in all of the V–V pairs at 2.75 Å and in all at 2.81 Å. The real crystal's pattern can be another.", "It isn't an altermagnet, since a translation takes one spin's atoms to the other's, which makes the two spins' bands the same at every k-point. None of the orders that were searched is one.", "The remaining notes are on the crystal's structure and ground state.", "The crystal's relaxation began in space group P2_1/m with 4 atoms in the primitive cell, and didn't keep that symmetry.", "Another structure of this formula, one built by analogy with a form of TaAu, in space group P4/mmm, lies 71 meV per atom below the crystal."]}}